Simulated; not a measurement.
{"film": "amorphous In–Ga–Zn oxide (In:Ga:Zn = 2:1:1)", "defect": "one added H", "series": "Added H atoms in amorphous In–Ga–Zn oxide (In:Ga:Zn = 2:1:1), from site to site", "method": "Plane-wave PAW DFT in our DFT code, at the one k-point (¼, ¼, ¼) and at the film's own fixed lattice. r²SCAN found the structures, with the middle of a smooth cutoff at 330 eV in the searches and then at 540 eV. HSE06, DD-PBE0 and HISS are single points at those structures, at 510 eV. DD-PBE0 has 1/ε∞ = 0.267 of exact exchange, by the film's calculated ε∞, and HISS is a double range-separated hybrid. An even number of electrons was relaxed without spin, and then tested for a lower magnetic state in r²SCAN, but in the hybrids only at saddles with a narrow gap. \"HSE06, relaxed\" is no single point, but has each structure converged again in HSE06. At each charge DFT relaxed starting structures about the site, and for a full shell that stayed there a learned potential proposed more. The lowest form at the site was taken, which needn't be the lowest in the cell. Where hops were searched, it then settled, step by step, into any lower minimum that it reaches with its electrons kept, either over less than 0.2 eV or, if that minimum is no hop away, by a way no higher than its lowest hop. Values are for the settled form unless they say otherwise. H was searched throughout one sphere, of radius 3.5 Å about an O, so its forms lie at different places. At +1 it's a hydroxyl. At −1 it was searched as H⁻ on metal, and separately as a hydroxyl beside two electrons that metals trap within 4.2 Å of the H, and a level takes the lower of those in each method unless it says otherwise. That second search mostly began by drawing two metals together as the O between them made way. It had no learned potential, hops or settling, so how fast its form arises is unknown, and charge 0 wasn't started from it. A formation energy has the Fermi level at the conduction edge, counts O from ½O₂ and H from ½H₂ at rest, and has Kumagai and Oba's correction for a charge's images. A level (q/q′) is the Fermi level at which those charges tie. Levels are counted from the same method's conduction edge in the perfect cell, with its atoms at rest, so a negative one is in the gap and a positive one in the band. That edge is at Γ, from a 2×2×2 mesh. Electrons that spread over more than a quarter of the atoms are the band's, and give no value. Atoms' shares and charges, lengths and harmonic wavenumbers are r²SCAN's. A free energy adds the ideal gas and three modes for each atom that comes or goes, and no other change in the film's vibrations or edges. To see whether the glass itself had relaxed, each full shell's form was undone, with any missing O put back in the best of up to 25 holes. A form one hop away wasn't, and may include such a gain. It's the end of one of the lowest few hops, and others may end lower. In, Ga and Zn count as bonded to O within 2.65, 2.35 and 2.5 Å, and to H within 2.45, 2.2 and 2.25. A bond to O is broken or made if it passes that by 0.15 Å on both sides. Coordinates are in Å from the O, the vacant site, the H or the middle of two H.", "film's_making": "The film is modelled by 8 cubic, periodic and stoichiometric cells of 171 atoms, with no surface and no hydrogen of their own. A learned potential cooled each from a melt, at 10 K/ps from 1,900 to 700 K, at no pressure. r²SCAN relaxed the cells to zero pressure, though a cube keeps a shear stress of about 1 GPa, and aged them: it put a vacancy (neutral, and +2) or a proton at each O, or a hydride beside each metal atom, relaxed, undid that and relaxed again, and kept any form that was over 0.04 eV lower with no O–O or metal–metal bond. A wider search can still find lower ones. A sputtered or ALD film isn't made so, and its structure may differ.", "known_errors": "At 34 sites r²SCAN's search was repeated with twice the effort and another seed. Of their 60 forms, 49 kept their energy within 0.05 eV. Seven came out lower, by up to 0.4 eV (about 30% of r²SCAN's gap), and four higher, by up to 0.75. Forms in five compositions were relaxed again in cells eight times as large, in r²SCAN at the lower cutoff and with no new search. Some bare vacancies then gave their electrons to the band, and fell by 0.4 to 1.5 eV (30% of r²SCAN's gap or more), so the small cell can hold forms that a film wouldn't. They were all three neutral ones whose filled level lay within 0.3 eV of the conduction edge, three of 13 from there to 0.7, and seven of nine at +1 within 0.6, but none of 13 deeper forms. With electrons kept at the defect, 39 levels moved by 0.05 eV (root mean square; 4% of that gap), and 81 formation energies by 0.06, but 20 others, in which more than five atoms move over 0.5 Å, by 0.18 (15%). At the same structures, 16 r²SCAN levels differed in VASP by 0.04 eV, and 40 formation energies by 0.07 (root mean squares; 3 and 5% of the gap). From each method's conduction edge, 29 levels lay on average 0.57 eV higher in r²SCAN than in the RPA with G₀W₀'s edge, and 0.40 higher in HSE06 (19 and 14% of G₀W₀'s gap). DD-PBE0's and HISS's differed from the RPA's by 2 and 5% of it (root mean squares), though their gaps are 17% wider. Those tests were made before the hydroxyl was searched at −1. With about twice the starts its energy stayed within 0.05 eV at 17 of 24 sites, fell at six, by up to 0.3 eV (about 25% of r²SCAN's gap), and rose at one, by 0.4. A site then also starts from the whole cell's other minima, which lowered about one in eight, by a median of 0.3 eV and up to 1.2. Others may be missed by as much. In cells eight times as large, 20 forms with two electrons trapped beside one H were relaxed again too. Five of the nine whose filled level lay over r²SCAN's conduction edge or within 0.3 eV of it gave them to the band, but none of 11 deeper ones. With their electrons kept, their levels moved by 0.05 eV (root mean square; 3% of r²SCAN's gap). With the hydroxyl, 13 r²SCAN levels differed in VASP by 0.02 eV (2% of the gap), and 11 lay on average 0.57 eV over the RPA's, HSE06's 0.36 over, DD-PBE0's 0.04 under and HISS's 0.06 over (19, 12, 1 and 2% of G₀W₀'s gap). The correction for images puts its whole charge at the H, which by a model of two point charges lowers its level by about 0.02 eV.", "lab_check": "We found no measured thermodynamic level or formation energy of this defect in an amorphous film, so those and their trends with composition are unchecked. r²SCAN and HSE06 make H a shallow donor in crystalline ZnO, In₂O₃ and β-Ga₂O₃, as H or muonium is observed to be, while DD-PBE0 and HISS put its (+1/−1) level 0.3 eV under β-Ga₂O₃'s conduction edge. In dense amorphous InGaZnO₄ each method makes the lowest H⁺ stabler than the lowest H⁻ up to the conduction edge, in all eight cells, and in HSE06 no neutral atom was stable at any of 58 sites, as measured carriers and muons imply. A hydroxyl beside two trapped electrons, which was searched after that check, is stabler than the cell's lowest H⁺ at the edge in one of them in DD-PBE0 and HISS, and in none in r²SCAN or HSE06. With no bar set, H⁻'s filled level there (at the 50 or so sites where it stood out from the valence band) was on average 27% shallower in HSE06 than a measured state that grows with H but may be OH's, and 3 to 6% deeper in HISS and DD-PBE0. Five of hydrogen's harmonic wavenumbers in crystalline ZnO and In₂O₃ were 5.3% from measured ones in r²SCAN (root mean square, with the stretches' anharmonicity taken out), which just misses our bar of 5%. HSE06's gap of amorphous InGaZnO₄ is 21% under measured ones, and DD-PBE0's and HISS's are 8 to 9% over.", "cell": {"atoms": "In36 Ga18 Zn18 O99", "side_Å": 13.07, "film's_density_g/cm³": 6.1}, "site": "cell 1, site 144, an O that was chosen at random, apart from its cell's others", "cell's_gap_eV": {"r²SCAN": 1.39, "HSE06": 2.46, "DD-PBE0": 3.31, "HISS": 3.38, "HSE06, relaxed": 2.52}, "calculated_static_permittivity_in_the_correction": 13.8, "charges": [{"charge": "+1", "starting_structures": "58, of which 14 went to another place or bonding", "hydrogen_is": "a hydroxyl", "hydrogen": [{"nearest_O_Å": 0.98, "next_O_Å": 2.06, "between_those_O_Å": 2.98, "nearest_O's_metals": "In at 2.16 Å (5 O), In at 2.22 Å (6 O)", "Bader_charge_e": 0.6}], "from_the_chosen_site_Å": 3.07, "film's_change": {"furthest_move": "Zn by 0.64 Å", "move_over_0.5_Å": "1 Zn"}, "atoms_within_3.5_Å_xyz": "H 0.00 0.00 0.00; O 0.73 0.47 0.46; O -1.49 -0.19 -1.42; Zn -1.46 1.31 1.55; In 1.96 1.02 -1.30; In 1.94 -0.81 1.70; O -2.18 -0.40 1.57; O 1.34 -0.90 -2.19; In -0.53 -1.94 -2.05; O -1.32 -2.70 -0.25; O -1.81 2.43 0.10; O 0.29 2.36 -1.90; O 1.86 -2.49 0.49; In -3.07 -0.88 -0.21; In -1.68 1.61 -2.31", "H's_wavenumbers_cm⁻¹": [3482, 950, 838], "formation_energy_eV": {"r²SCAN": -0.85, "HSE06": -0.67, "DD-PBE0": -0.31, "HISS": -0.33, "HSE06, relaxed": -0.62}, "of_which_the_images'_correction_in_r²SCAN_eV": 0.09, "a_lower_form_one_hop_away": {"hop": "the proton moves to another O", "barrier_in_r²SCAN_eV": 0.39, "formation_energy_eV": {"r²SCAN": -1.24, "HSE06": -1.09, "DD-PBE0": -0.74, "HISS": -0.79, "HSE06, relaxed": -1.05}}, "to_add_for_a_free_energy_eV": {"for its H, against 0.05 bar of H₂": {"100 °C": 0.44, "250 °C": 0.57}}}, {"charge": "0", "searched_without": "any start from the hydroxyl beside trapped electrons, which with one electron may be a form too, and the lowest", "starting_structures": "2, of which 2 gave electrons to the conduction band", "no_form": "r²SCAN found none here, and the hybrids weren't tried."}, {"charge": "−1", "searched_as": "H⁻ on metal", "starting_structures": "45, of which 3 went to another place or bonding and 16 gave electrons to the conduction band", "hydrogen_is": "H on metal", "hydrogen": [{"nearest_O_Å": 2.528, "its_metals": "Ga at 1.76 Å (4 O), In at 2.08 Å (5 O)", "Bader_charge_e": -0.51}], "from_the_chosen_site_Å": 2.97, "film's_change": {"furthest_move": "Ga by 0.34 Å", "bonds_made": "1 In–O"}, "atoms_within_3.5_Å_xyz": "H 0.00 0.00 0.00; Ga 1.69 0.03 0.49; In -1.25 0.97 -1.35; O -1.25 2.15 0.48; O 1.46 1.78 1.17; O 2.23 -0.59 -1.17; O -0.22 -2.56 -0.48; Zn -1.85 -1.82 0.36; O 1.54 -1.44 1.65; Zn -1.37 0.99 2.09; O -2.69 -0.50 -0.84; O 0.30 2.34 -1.71; In 0.91 -1.87 -2.14; O -0.67 -0.50 -2.87; Ga 0.55 2.95 0.03; O -1.94 -0.94 2.19; Zn -0.15 -1.58 2.82; O 0.04 0.50 3.34", "H's_wavenumbers_cm⁻¹": [1327, 920, 738], "highest_filled_Kohn–Sham_level_with_over_8%_on_H,_where_near_or_over_the_valence_edge_eV": {"r²SCAN": -1.12, "HSE06": -1.99, "DD-PBE0": -2.82, "HISS": -2.78, "HSE06, relaxed": -1.98}, "formation_energy_eV": {"r²SCAN": 1.24, "HSE06": 1.17, "DD-PBE0": 0.8, "HISS": 0.88, "HSE06, relaxed": 1.14}, "of_which_the_images'_correction_in_r²SCAN_eV": 0.1, "to_add_for_a_free_energy_eV": {"for its H, against 0.05 bar of H₂": {"100 °C": 0.3, "250 °C": 0.42}}}, {"charge": "−1", "searched_as": "a hydroxyl beside two trapped electrons", "starting_structures": "101, of which 56 gave electrons to the conduction band, 5 went to another place or bonding and 5 trapped their charge elsewhere in the film", "hydrogen_is": "a hydroxyl", "hydrogen": [{"nearest_O_Å": 1.018, "next_O_Å": 1.49, "between_those_O_Å": 2.5, "nearest_O's_metals": "Ga at 1.84 Å (4 O), In at 2.12 Å (5 O)", "Bader_charge_e": 0.64}], "trapped_electrons": {"of_the_highest_filled_level": "In with 3 O has 23% (and gains 0.71 e), Zn with 3 O has 19% (and gains 0.42 e)", "closest_of_those_metals": "In–Zn at 2.60 Å, against 3.37 in the perfect film"}, "from_the_chosen_site_Å": 3.16, "film's_change": {"furthest_move": "O by 2.52 Å", "move_over_0.5_Å": "4 O, 3 Zn and 1 In", "bonds_broken": "3 In–O and 2 Zn–O", "bonds_made": "2 In–O and 3 Zn–O"}, "atoms_within_3.5_Å_xyz": "H 0.00 0.00 0.00; O -0.06 0.36 0.95; O 0.32 -0.54 -1.35; Ga -1.83 0.74 1.31; Zn 1.18 1.18 -1.92; In 0.87 -1.06 2.20; Zn 2.01 -1.62 -0.88; O -1.78 -1.92 0.89; Ga -0.70 -1.01 -2.82; O 1.58 -2.58 0.81; O -3.17 0.36 0.10; O 2.61 0.02 1.97; In -0.35 -3.37 0.42", "H's_wavenumbers_cm⁻¹": [2653, 1297, 1018], "trapped_electrons'_Kohn–Sham_level_eV": {"r²SCAN": -0.8, "HSE06": -1.45, "DD-PBE0": -2.25, "HISS": -2.03, "HSE06, relaxed": -1.47}, "formation_energy_eV": {"r²SCAN": 0.5, "HSE06": 0.3, "DD-PBE0": -0.06, "HISS": 0.13, "HSE06, relaxed": 0.26}, "of_which_the_images'_correction_in_r²SCAN_eV": 0.04, "relaxed_at_+1,_in_r²SCAN_at_the_lower_cutoff": {"over_the_form_given_at_+1_eV": 1.32, "film's_furthest_atom_from_its_first_place_Å": 2.72}}], "level_(+1/−1)_from_the_conduction_edge_eV": {"r²SCAN": 0.67, "HSE06": 0.48, "DD-PBE0": 0.13, "HISS": 0.23, "HSE06, relaxed": 0.44}, "that_level_with_each_form_at_−1_eV": {"searched as H⁻ on metal": {"r²SCAN": 1.04, "HSE06": 0.92, "DD-PBE0": 0.56, "HISS": 0.6, "HSE06, relaxed": 0.88}, "searched as a hydroxyl beside two trapped electrons": {"r²SCAN": 0.67, "HSE06": 0.48, "DD-PBE0": 0.13, "HISS": 0.23, "HSE06, relaxed": 0.44}}, "that_level_with_the_lower_forms_one_hop_away_eV": {"r²SCAN": 0.87, "HSE06": 0.69, "DD-PBE0": 0.34, "HISS": 0.46, "HSE06, relaxed": 0.65}, "stable_charge_at_the_conduction_edge,_before_any_hop": {"r²SCAN": "+1", "HSE06": "+1", "DD-PBE0": "+1", "HISS": "+1", "HSE06, relaxed": "+1"}, "those_methods_agree_on_it": true, "notes": ["In the second form at −1, the film doesn't go back once the defect is undone, but in r²SCAN stays 2.28 eV over where it began."], "note_on_the_runs": "A run of rough relaxations has up to four, with the time of all and the steps of the longest.", "run_times": ["rough r²SCAN relaxations of a search, in our DFT code, 32 runs (171 to 172 atoms): 64 to 568 s each on 8 vCPUs (AMD EPYC, Intel Xeon).", "relaxations with a learned potential, and not DFT, 2 runs (172 atoms): 8 to 9 s each on one shared H100.", "r²SCAN relaxation and single point, in our DFT code, 4 runs (171 to 172 atoms): 188 to 658 s each on 8 vCPUs (AMD EPYC, Intel Xeon).", "single points in HSE06, DD-PBE0, HISS, with the search for lower states, in our DFT code, 3 runs (171 to 172 atoms): 39 to 45 s each on one H200.", "HSE06 relaxation and single point, in our DFT code, 3 runs (171 to 172 atoms): 21 to 31 s each on one H200.", "r²SCAN force constants by finite differences, in our DFT code, 3 runs (172 atoms): 150 to 1,130 s each on 8 vCPUs (AMD EPYC, Intel Xeon).", "the molecule H₂ in each method, in our DFT code (2 atoms): 179 s on 8 vCPUs (AMD EPYC).", "rough r²SCAN relaxations of a search, in our DFT code, 28 runs (171 to 172 atoms): 183 to 2,768 s each on 4 vCPUs (AMD EPYC, Intel Xeon).", "single points in HSE06, DD-PBE0, HISS, with the search for lower states, in our DFT code (172 atoms): 49 s on one H100.", "HSE06 relaxation and single point, in our DFT code (172 atoms): 27 s on one H100.", "r²SCAN relaxation and single point, in our DFT code (171 atoms): 13 s on one H200.", "single points in r²SCAN, HSE06, DD-PBE0, HISS, with the search for lower states, in our DFT code (171 atoms): 138 s on one H200.", "single points in HSE06, with the search for lower states, in our DFT code (171 atoms): 36 s on one H200."]}